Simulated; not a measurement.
{"formula": "Y2PdSn3", "space_group": "Cm", "property": "Mössbauer parameters", "of": {"nucleus": "119Sn"}, "method": {"name": "r²SCAN", "program": "dft", "known_error": "In our tests its isomer shifts missed 27 measured ones by 0.12 mm/s on average, and its splittings were typically a quarter off, and too large for tin(II)."}, "notes": ["The parameters are for atoms at rest. Velocities are for the γ ray of 23.87 keV. The splitting has the sign of eQVzz, for the excited level's tabulated quadrupole moment Q of −132 mb (Stone, IAEA, INDC(NDS)-0833, 2021). A site's number counts its element's sites in the structure's order.", "The isomer shift is against CaSnO₃ or SnO₂, from the density at the nucleus by a straight line that is fitted to the measured shifts of 27 sites. How well it ranks similar crystals hasn't been tested.", "Spin–orbit coupling is left out, which can move the gradients at and beside Sn. In our tests it moved some heavy elements' by next to nothing, and Bi's in Bi₂Se₃ by over half.", "Where the asymmetry is near 1, the signs and Vzz's axis say little."], "structure": {"cell": {"a": 11.289, "b": 4.576, "c": 7.243, "beta": 129.08}, "sites": [["Y", "2a", 0, 0, 0], ["Y", "2a", 0.1252, 0, 0.6137], ["Pd", "2a", 0.3903, 0, 0.5681], ["Sn", "2a", 0.4075, 0, 0.2077], ["Sn", "2a", 0.6807, 0, 0.951], ["Sn", "2a", 0.7427, 0, 0.4311]], "relaxed_in": "r²SCAN", "starting_structure": "a calculated one from the Alexandria database"}, "values": {"sites": {"Sn1": {"isomer_shift_mm_per_s": 1.99, "quadrupole_splitting_mm_per_s": -1.49, "Vzz_1e21_V_per_m2": 15.9, "asymmetry": 0.91, "Vzz_axis": "towards a neighbouring Sn"}, "Sn2": {"isomer_shift_mm_per_s": 2.0, "quadrupole_splitting_mm_per_s": -0.64, "Vzz_1e21_V_per_m2": 7.43, "asymmetry": 0.51, "Vzz_axis": "at 16° to its shortest bond (to Pd)"}, "Sn3": {"isomer_shift_mm_per_s": 1.86, "quadrupole_splitting_mm_per_s": 1.5, "Vzz_1e21_V_per_m2": -16.3, "asymmetry": 0.82, "Vzz_axis": "along b"}}, "mean_isomer_shift_mm_per_s": 1.95}, "ground_state": {"method": "r²SCAN", "program": "dft", "energy_above_hull_meV_per_atom": 85, "magnetic_order": "none"}, "notes_on_the_results": {"notes": ["By Löwdin's projections, Sn1's valence shell holds 1.39 s and 2.87 p electrons, of which the p orbital along the axis of Vzz holds 0.81 electrons, and the two across it 1.03 each on average; Sn2's valence shell holds 1.38 s and 2.83 p electrons, of which the p orbital along the axis of Vzz holds 0.86 electrons, and the two across it 0.98 each on average; Sn3's valence shell holds 1.38 s and 2.91 p electrons, of which the p orbital along the axis of Vzz holds 1.10 electrons, and the two across it 0.91 each on average. These counts move charge from anions to cations, so they compare only between sites with like neighbours, and to about 0.03 electron. In our tests such counts followed large changes of a gradient, but not always those of about 10%. In a few test crystals an s electron was worth about +3.6 mm/s of shift, and a p electron −0.4."]}, "run_times": {"this_property": ["r²SCAN single point with electric field gradients, 2 runs (6 atoms): 18 s (1,323 k-points) and 36 s (2,808 k-points) on 16 vCPUs.", "r²SCAN single point (6 atoms, 648 k-points): 50 s on 4 vCPUs (AMD EPYC).", "Together these used 18 vCPU-minutes."]}}